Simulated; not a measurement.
{"formula": "HfZr2Pd2", "space_group": "P4/mbm", "property": "plasma frequency and Fermi velocity", "method": {"name": "r²SCAN", "program": "The DFT code and BoltzTraP2 26.3.1", "known_error": "In our tests on 28 metals, its plasma frequencies missed the measured ones by 13% in the median and were mostly too high, most of all in the magnets Fe and FeSn, at 1.7 and 2.6 times the measured."}, "notes": ["BoltzTraP2 interpolated the bands from 280 irreducible k-points. The sums over the Fermi surface are at 300 K, without spin–orbit coupling. The plasma frequency is Drude's, unscreened. All electrons are taken to have one mean free path λ, which isn't calculated. Correlations that make electrons heavier are left out."], "values": {"plasma_frequency_eV": 2.5, "rms_fermi_velocity_1e5_m_per_s": 2.26, "resistivity_times_mean_free_path_1e-16_ohm_m2": 19.2, "lowest_plasma_frequency_eV": 2.27, "highest_plasma_frequency_eV": 2.9, "resistivity_times_mean_free_path_along_best_axis_1e-16_ohm_m2": 14.5, "resistivity_times_mean_free_path_along_worst_axis_1e-16_ohm_m2": 22.9}, "structure": {"cell": {"a": 7.652, "c": 3.35}, "sites": [["Hf", "2a", 0, 0, 0], ["Zr", "4h", 0.1718, 0.6718, 0.5], ["Pd", "4g", 0.3724, 0.8724, 0]], "relaxed_in": "r²SCAN", "starting_structure": "a calculated one from the Alexandria database"}, "ground_state": {"method": "r²SCAN", "program": "dft", "energy_above_hull_meV_per_atom": 68, "magnetic_order": "none"}, "notes_on_the_results": {"notes": ["The plasma frequency is 2.27 eV in the ab plane and 2.90 along c, with a root mean square of 2.50. On their own k-mesh, these sums have 0.92 states per eV and atom at the Fermi level.", "The resistivity times λ is 22.9 × 10⁻¹⁶ Ω m² in the ab plane and 14.5 along c, with a harmonic mean of 19.2."]}, "run_times": {"this_property": ["r²SCAN single point with band energies (10 atoms, 216 k-points, bands at 54 k-points): 30 s on 4 vCPUs (Intel Xeon).", "r²SCAN single point with band energies, 4 runs (10 atoms, 216 k-points): from 7 s (bands at 120 k-points) to 21 s (bands at 280 k-points) on 16 vCPUs, summing to 57 s.", "BoltzTraP2, band interpolation and Boltzmann transport, 3 runs (10 atoms): from 4 s (11 bands, 54 irreducible k-points) to 6 s (12 bands, 280 irreducible k-points) on 4 vCPUs (Intel Xeon), summing to 15 s.", "Together these used 18 vCPU-minutes."]}}